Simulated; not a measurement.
{"formula": "Hg2OI", "space_group": "C2/c", "property": "effective masses", "method": {"name": "r²SCAN+rVV10 without spin–orbit coupling or phonons, as the bare bands' conductivity masses, averaged over each edge's carriers at 300 K", "program": "The DFT code and BoltzTraP2 26.3.1", "known_error": "In our tests against HSE06 with spin–orbit coupling, r²SCAN's mean masses were 8% off for the electrons of 12 semiconductors and 13% off for the holes of nine, which were mostly too light."}, "notes": ["A carrier's mass is the harmonic mean over directions.", "The distance to the next band is the least at one k-point, among the states within 0.1 eV of the edge.", "Spin–orbit coupling on its heavy atoms can change the masses markedly.", "Coordinates of k are in the reciprocal axes of the conventional cell.", "The remaining notes are on the crystal's structure and ground state.", "The gap in r²SCAN+rVV10 is typically 20 to 30% too narrow, by our tests."], "structure": {"cell": {"a": 17.798, "b": 6.985, "c": 6.619, "beta": 101.97}, "sites": [["Hg", "8f", 0.0735, 0.161, 0.2772], ["Hg", "8f", 0.2477, 0.0978, 0.7251], ["O", "8f", 0.1966, 0.1453, 0.3359], ["I", "8f", 0.1115, 0.3293, 0.8157]], "relaxed_in": "r²SCAN+rVV10", "starting_structure": "a measured one from the Crystallography Open Database"}, "values": {"electron_mass_mₑ": 0.62, "electron_masses_by_direction_mₑ": {"at 13° from c": 0.54, "along b": 0.56, "at 13° from the normal to the bc plane": 0.86}, "electron_density_of_states_mass_mₑ": 0.72, "effective_density_of_conduction_states_at_300_K_per_cm3": 1.5e+19, "conduction_bottom_at": "zone-boundary point k = (1, 0, 0)", "distance_to_the_next_conduction_band_eV": 0.83, "hole_mass_mₑ": 0.99, "hole_masses_by_direction_mₑ": {"at 7° from a": 0.7, "along b": 0.89, "at 7° from the normal to the ab plane": 2.1}, "hole_density_of_states_mass_mₑ": 2.4, "effective_density_of_valence_states_at_300_K_per_cm3": 9.6e+19, "valence_top_at": "near k = (0.63, 0.34, −0.06)", "distance_to_the_next_valence_band_eV": 0.13}, "ground_state": {"method": "r²SCAN+rVV10", "program": "dft", "energy_above_hull_meV_per_atom": 0, "magnetic_order": "none"}, "notes_on_the_results": {"notes": ["The remaining notes are on the crystal's structure and ground state.", "An estimate puts this formula's other structure higher. It rests on a stored DFT result in the DFT code's r²SCAN+D4, shifted by a fit to the scale of the DFT code's r²SCAN+rVV10. Only the shift depends on a structure that a learned potential relaxed."]}, "run_times": {"this_property": ["r²SCAN+rVV10 single point with band energies, 6 runs (16 atoms, 24 k-points): from 11 s (bands at 39 k-points) to 45 s (bands at 269 k-points) on 16 vCPUs (AMD EPYC), summing to 3.0 min.", "r²SCAN+rVV10 single point with band energies (16 atoms, 24 k-points, bands at 1 k-point): 14 s on 4 vCPUs (AMD EPYC).", "BoltzTraP2, band interpolation and Boltzmann transport (16 atoms, 5 bands, 607 irreducible k-points): 25 s on 4 vCPUs (Intel Xeon).", "Together these used 51 vCPU-minutes."]}}